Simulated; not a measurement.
{"formula": "BaZn(CO3)F2", "space_group": "P6_3/m", "property": "a calculation that gave no result", "of": {"calculation": "full electron–phonon transport", "settings": {"carriers": "holes"}}, "method": {"name": "An attempt at the Boltzmann equation with all phonons and electron–phonon matrix elements in PBEsol at the structure given", "program": "ABINIT 10.8.3, and our DFT code for HSE06's bands"}, "notes": ["The remaining notes are on the crystal's structure and ground state.", "The gap in r²SCAN is typically 20 to 30% too narrow, by our tests."], "structure": {"cell": {"a": 4.852, "c": 9.816}, "sites": [["Ba", "2b", 0, 0, 0], ["Zn", "2c", "1/3", "2/3", 0.25], ["C", "2d", "2/3", "1/3", 0.25], ["O", "6h", 0.3777, 0.1035, 0.25], ["F", "4f", "1/3", "2/3", 0.0457]], "relaxed_in": "r²SCAN", "starting_structure": "a measured one from the Crystallography Open Database"}, "ground_state": {"method": "r²SCAN", "program": "our DFT code", "energy_above_hull_meV_per_atom": 0, "magnetic_order": "none"}, "notes_on_the_results": {"notes": ["It was stopped before it finished."]}, "run_times": {"this_calculation": ["ABINIT, PBEsol search for band valleys with its ground state (16 atoms, bands with spin–orbit coupling): 2.2 h on 32 vCPUs (AMD EPYC).", "ABINIT, PBEsol DFPT electron–phonon coupling with its ground state and iterative Boltzmann mobilities, unfinished (16 atoms, 32-point q-mesh, bands with spin–orbit coupling): 20 h on 60 vCPUs (AMD EPYC)."]}}